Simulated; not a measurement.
{"material": "Fm-3m TiN(100) on I4/mcm Co₂B(110)", "family": "joints between two conductors", "design": {"substrate": "Co2B", "film": "TiN", "fit": 1}, "method": "One abrupt interface between two stoichiometric slabs in vacuum, at 0 K, with the film strained to the substrate. Indices are on the axes of each space group's standard setting. Each crystal was relaxed beforehand in r²SCAN+rVV10 in VASP. The learned potential PET-MAD ranked its faces and endings, and with D3 chose the arrangement, and but for magnetic metals and some other magnets set the film's thinning and inner displacements and each slab's far face, which DFT holds as they are. r²SCAN+rVV10 in our DFT code (PAW, 480 eV, dipole correction) relaxed up to 6 Å on each side of the interface, and the same atoms of each slab alone, for up to three pairs of endings. The values are those of the pair with the highest work of separation less the cost of its two cuts, which is the potential's less what the bare slabs gain in DFT.", "check_against_measurements": {"summary": "The works were compared with published values for 30 pairs. The 6 pairs of solid elements, whose values rest on estimated surface energies, were 0.27 J/m² off (root mean square), but the 24 of a metal on a carbide, nitride or boride, mostly measured as liquid drops and then raised by 28% (the median by which the solid metals' calculated surface energies exceed their liquids' measured surface tensions), were 1.3 J/m² too high on average, and their differences hardly beat predicting none (1.15 against 1.26 J/m²). The work functions of 41 faces, nearly all of elements, were 0.31 eV off, and 0.11 eV too low on average. Works between other compounds, and the distance, are unchecked. About a fifth of the library was added after this comparison: most of its magnets, ordered alloys and semimetals, every crystal of over 24 atoms, and those with Pr, Nd or a noble gas.", "properties": {"work of separation": {"bar": "missed, with an error in a change of 1.18 J/m², against a bar of 0.45 and 1.44 for predicting no change", "least_change_taken_as_resolved": "1.45 J/m²"}, "contact potential": {"bar": "missed, with an error in a change of 0.41 eV, against a bar of 0.30 and 0.82 for predicting no change", "least_change_taken_as_resolved": "0.45 eV"}}}, "warnings": ["Nothing tests how far the two crystals would react in time, or whether this interface could be grown. Other faces, endings or oxygen contents can give very different values."], "substrate": {"formula": "Co2B", "space_group": "I4/mcm", "lattice_lengths_A": [4.914, 4.914, 4.244], "face": "(110)", "cells_in_the_ending": 1, "outer_planes_before_relaxing": "Co₂, Co at 1.2 Å, B₂ at 1.7 Å, Co at 2.3 Å", "on_the_relaxed_bare_face": "each element's outermost atom lies at a depth of 0.0 Å for Co and 1.7 Å for B", "bare_work_function_eV": 4.82}, "film": {"formula": "TiN", "space_group": "Fm-3m", "lattice_lengths_A": [4.233, 4.233, 4.233], "face": "(100)", "cells_in_the_ending": 1, "outer_planes_before_relaxing": "TiN, TiN at 2.1 Å", "on_the_relaxed_bare_face": "each element's outermost atom lies at a depth of 0.0 Å for N and 0.2 Å for Ti", "note": "The lattice lengths are the unstrained crystal's, and the bare levels the strained film's.", "bare_work_function_eV": 2.81}, "fit": "5 cells of TiN(100) on 3 of Co₂B(110), with [001] along [001], in 44.2 Å² and 132 atoms; the film is strained by +0.3% and −1.5% in the plane and +0.4% along its normal", "values": {"work_of_separation_J_per_m2": 2.96, "shortest_distance_across_A": 1.95, "contact_potential_eV": -2.01}, "standard_errors": {}, "definitions": {"work_of_separation_J_per_m2": "The energy to part the interface into two relaxed slabs, with the film still strained.", "shortest_distance_across_A": "The shortest distance between an atom of the substrate and one of the film.", "contact_potential_eV": "The film's work function less the substrate's, on the bare faces that join."}, "search": ["the learned potential PET-MAD, with D3's dispersion, relaxed 32 placings of 2 pairs of endings, and has a work of separation of 2.55 J/m² for this one", "Co₂B ends, before relaxing and in one cell of its face, in Co₂, Co at 1.2 Å, B₂ at 1.7 Å, Co at 2.3 Å", "TiN ends, before relaxing and in one cell of its face, in TiN, TiN at 2.1 Å", "the potential has no spin, and was given Ni in place of Co", "in the search, ferromagnetic Co₂B kept its bulk's structure throughout"], "other_endings": ["in the same DFT with Co₂B ending in Co, B₂ at 0.6 Å, Co at 1.1 Å, Co₂ at 2.3 Å, which ranks 0.50 J/m² behind: contact potential −1.59 eV and work of separation 2.54 J/m², with a bare work function of 4.40 eV for Co₂B and N–Co nearest across (its joined cell's furthest atom, of Ti, moved 0.43 Å)"], "bonding": "shortest distance across 1.95 Å (N–Co, the film's atom first); contacts within 1.17 times their covalent radii and 0.7 Å of both atoms' shortest: N–Co 9.0 per nm² at 1.95–2.12 Å, Ti–Co 18.1 per nm² at 2.30–3.11 Å", "structure": {"cell_A": [[2.212, 3.622, 0.0], [-10.002, 3.622, 0.0], [0.0, 0.0, 40.32]], "symbols": "Co B B Co Co Co Co B B Co Co Co Co B B Co Co Co Co B B Co Co Co Co B B Co Co Co Co B B Co Co Co Co B B Co Co Co Co B B Co Co Co Co B B Co Co Co Co B B Co Co Co Co B B Co Co Co Co B B Co Co Co Ti N Ti N Ti N Ti N Ti N Ti N Ti N Ti N Ti N Ti N Ti N Ti N Ti N Ti N Ti N Ti N Ti N Ti N Ti N Ti N Ti N Ti N Ti N Ti N Ti N Ti N Ti N Ti N Ti N Ti N", "substrate_atoms": 72, "positions_from_the_learned_potential_A": [[-6.31, 6.34, 7.44], [-6.48, 2.72, 8.01], [-5.38, 4.53, 8.01], [-3.34, 4.53, 8.57], [-7.31, 6.95, 9.74], [-5.31, 5.73, 9.74], [-3.34, 4.53, 10.91], [-5.38, 4.53, 11.48], [-6.48, 2.72, 11.48], [-6.31, 6.34, 12.05], [-4.34, 5.14, 13.22], [-2.34, 3.92, 13.22], [-6.31, 6.34, 14.39], [-6.48, 2.72, 14.96], [-5.38, 4.53, 14.96], [-3.34, 4.53, 15.52], [-7.31, 6.95, 16.69], [-5.31, 5.73, 16.69], [-3.34, 4.53, 17.86], [-5.38, 4.53, 18.43], [-6.48, 2.72, 18.43], [-6.31, 6.34, 19.0], [-4.34, 5.14, 20.17], [-2.34, 3.92, 20.17], [-0.38, 2.72, 7.44], [1.66, 2.72, 8.01], [0.55, 0.91, 8.01], [-7.41, 4.53, 8.57], [-1.38, 3.33, 9.74], [0.62, 2.11, 9.74], [-7.41, 4.53, 10.91], [0.55, 0.91, 11.48], [1.66, 2.72, 11.48], [-0.38, 2.72, 12.05], [-8.41, 5.14, 13.22], [-6.41, 3.92, 13.22], [-0.38, 2.72, 14.39], [1.66, 2.72, 14.96], [0.55, 0.91, 14.96], [-7.41, 4.53, 15.52], [-1.38, 3.33, 16.69], [0.62, 2.11, 16.69], [-7.41, 4.53, 17.86], [-9.45, 4.53, 18.43], [1.66, 2.72, 18.43], [-0.38, 2.72, 19.0], [-8.41, 5.14, 20.17], [-6.41, 3.92, 20.17], [-4.45, 2.72, 7.44], [-2.41, 2.72, 8.01], [-1.31, 4.53, 8.01], [-1.48, 0.91, 8.57], [-5.45, 3.33, 9.74], [-3.45, 2.11, 9.74], [-1.48, 0.91, 10.91], [-1.31, 4.53, 11.48], [-2.41, 2.72, 11.48], [-4.45, 2.72, 12.05], [-2.48, 1.52, 13.22], [-0.48, 0.3, 13.22], [-4.45, 2.72, 14.39], [-2.41, 2.72, 14.96], [-1.31, 4.53, 14.96], [-1.48, 0.91, 15.52], [-5.45, 3.33, 16.69], [-3.45, 2.11, 16.69], [-1.48, 0.91, 17.86], [-1.31, 4.53, 18.43], [-2.41, 2.72, 18.43], [-4.45, 2.72, 19.0], [-2.48, 1.52, 20.17], [-0.48, 0.3, 20.17], [-2.58, 4.07, 32.69], [-3.68, 2.26, 32.88], [-3.68, 2.26, 30.68], [-2.58, 4.07, 30.7], [-2.58, 4.07, 28.6], [-3.68, 2.26, 28.57], [-3.68, 2.25, 26.42], [-2.57, 4.06, 26.44], [-2.55, 4.05, 24.28], [-3.68, 2.25, 24.26], [-3.77, 2.31, 22.12], [-2.58, 4.07, 22.16], [-6.13, 6.24, 32.69], [-7.24, 4.43, 32.88], [-7.24, 4.43, 30.68], [-6.14, 6.24, 30.7], [-6.14, 6.24, 28.6], [-7.24, 4.43, 28.57], [-7.24, 4.43, 26.49], [-6.14, 6.24, 26.53], [-6.14, 6.24, 24.47], [-7.24, 4.43, 24.42], [-7.24, 4.43, 22.41], [-6.13, 6.23, 22.43], [-5.46, 3.34, 32.69], [-4.35, 5.16, 32.88], [-4.36, 5.15, 30.68], [-5.46, 3.34, 30.7], [-5.46, 3.34, 28.6], [-4.36, 5.15, 28.57], [-4.34, 5.14, 26.47], [-5.46, 3.34, 26.49], [-5.45, 3.33, 24.4], [-4.34, 5.14, 24.38], [-4.43, 5.19, 22.34], [-5.51, 3.37, 22.23], [-1.9, 1.17, 32.69], [-0.8, 2.98, 32.88], [-0.8, 2.98, 30.68], [-1.9, 1.17, 30.7], [-1.91, 1.17, 28.6], [-0.8, 2.98, 28.57], [-0.81, 2.98, 26.42], [-1.91, 1.17, 26.43], [-1.92, 1.18, 24.24], [-0.8, 2.98, 24.22], [-0.75, 2.95, 22.01], [-1.9, 1.17, 22.09], [0.98, 1.89, 32.69], [-0.12, 0.08, 32.88], [-0.13, 0.08, 30.68], [0.98, 1.89, 30.7], [0.98, 1.89, 28.6], [-0.12, 0.08, 28.57], [-0.14, 0.09, 26.46], [0.97, 1.9, 26.47], [0.95, 1.91, 24.37], [-0.14, 0.09, 24.36], [-0.02, 0.01, 22.32], [1.04, 1.86, 22.17]], "relaxed_positions_A": [[-6.31, 6.34, 7.44], [-6.48, 2.72, 8.01], [-5.38, 4.53, 8.01], [-3.34, 4.53, 8.57], [-7.31, 6.95, 9.74], [-5.31, 5.73, 9.74], [-3.34, 4.53, 10.91], [-5.38, 4.53, 11.48], [-6.48, 2.72, 11.48], [-6.31, 6.34, 12.05], [-4.34, 5.14, 13.22], [-2.34, 3.92, 13.22], [-6.31, 6.34, 14.39], [-6.48, 2.72, 14.96], [-5.38, 4.53, 14.96], [-3.34, 4.53, 15.51], [-7.3, 6.95, 16.74], [-5.3, 5.72, 16.74], [-3.28, 4.49, 17.83], [-5.44, 4.4, 18.4], [-6.4, 2.83, 18.4], [-6.28, 6.32, 19.05], [-4.32, 5.13, 19.82], [-2.39, 3.95, 20.25], [-0.38, 2.72, 7.44], [1.66, 2.72, 8.01], [0.55, 0.91, 8.01], [-7.41, 4.53, 8.57], [-1.38, 3.33, 9.74], [0.62, 2.11, 9.74], [-7.41, 4.53, 10.91], [0.55, 0.91, 11.48], [1.66, 2.72, 11.48], [-0.38, 2.72, 12.05], [-8.41, 5.14, 13.22], [-6.41, 3.92, 13.22], [-0.38, 2.72, 14.39], [1.66, 2.72, 14.96], [0.55, 0.91, 14.96], [-7.41, 4.53, 15.53], [-1.36, 3.32, 16.7], [0.62, 2.11, 16.68], [-7.41, 4.52, 17.89], [-9.37, 4.61, 18.44], [1.63, 2.61, 18.44], [-0.39, 2.72, 19.07], [-8.43, 5.15, 20.29], [-6.29, 3.84, 20.26], [-4.45, 2.72, 7.44], [-2.41, 2.72, 8.01], [-1.31, 4.53, 8.01], [-1.48, 0.91, 8.57], [-5.45, 3.33, 9.74], [-3.45, 2.11, 9.74], [-1.48, 0.91, 10.91], [-1.31, 4.53, 11.48], [-2.41, 2.72, 11.48], [-4.45, 2.72, 12.05], [-2.48, 1.52, 13.22], [-0.48, 0.3, 13.22], [-4.45, 2.72, 14.39], [-2.41, 2.72, 14.96], [-1.31, 4.53, 14.96], [-1.48, 0.9, 15.51], [-5.42, 3.31, 16.66], [-3.43, 2.1, 16.7], [-1.5, 0.92, 17.84], [-1.29, 4.5, 18.51], [-2.38, 2.72, 18.51], [-4.38, 2.67, 19.03], [-2.4, 1.46, 20.21], [-0.48, 0.29, 19.9], [-2.6, 4.07, 32.69], [-3.7, 2.26, 32.88], [-3.7, 2.26, 30.68], [-2.6, 4.07, 30.7], [-2.6, 4.07, 28.6], [-3.7, 2.26, 28.57], [-3.69, 2.26, 26.43], [-2.59, 4.07, 26.43], [-2.58, 4.07, 24.26], [-3.71, 2.27, 24.24], [-3.79, 2.31, 22.06], [-2.61, 4.08, 22.19], [-6.15, 6.25, 32.69], [-7.26, 4.44, 32.88], [-7.26, 4.44, 30.68], [-6.15, 6.25, 30.7], [-6.16, 6.25, 28.6], [-7.26, 4.44, 28.57], [-7.26, 4.44, 26.47], [-6.16, 6.25, 26.52], [-6.16, 6.25, 24.45], [-7.27, 4.44, 24.4], [-7.28, 4.44, 22.37], [-6.16, 6.25, 22.44], [-5.48, 3.35, 32.69], [-4.37, 5.16, 32.88], [-4.38, 5.16, 30.68], [-5.48, 3.35, 30.7], [-5.48, 3.35, 28.6], [-4.38, 5.16, 28.57], [-4.36, 5.15, 26.47], [-5.47, 3.34, 26.48], [-5.47, 3.34, 24.38], [-4.37, 5.16, 24.32], [-4.47, 5.22, 22.11], [-5.54, 3.39, 22.19], [-1.92, 1.18, 32.69], [-0.81, 2.99, 32.88], [-0.82, 2.99, 30.68], [-1.92, 1.18, 30.7], [-1.92, 1.18, 28.6], [-0.82, 2.99, 28.57], [-0.82, 2.99, 26.44], [-1.93, 1.18, 26.43], [-1.94, 1.19, 24.25], [-0.82, 2.99, 24.23], [-0.77, 2.96, 21.96], [-1.94, 1.19, 22.14], [0.96, 1.9, 32.69], [-0.14, 0.09, 32.88], [-0.15, 0.09, 30.68], [0.96, 1.9, 30.7], [0.96, 1.9, 28.6], [-0.14, 0.09, 28.57], [-0.17, 0.1, 26.46], [0.95, 1.91, 26.48], [0.93, 1.92, 24.37], [-0.16, 0.1, 24.32], [-0.06, 0.04, 22.14], [0.99, 1.88, 22.21]], "largest_force_eV_per_A": 0.038}, "run_times": ["structure search with the learned potential PET-MAD and D3 (132 atoms): 155 s on 16 vCPUs (AMD EPYC).", "r²SCAN+rVV10 relaxation of a slab in our DFT code, 5 runs (60 to 132 atoms): 43 to 2,310 s each on 16 vCPUs (AMD EPYC).", "r²SCAN+rVV10 single point of a slab in our DFT code, 2 runs (132 atoms): 784 to 1,475 s each on 60 vCPUs (AMD EPYC).", "r²SCAN+rVV10 single point of a slab in our DFT code, 3 runs (60 to 72 atoms): 40 to 538 s each on 16 vCPUs (AMD EPYC)."]}